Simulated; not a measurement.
{"formula": "MoO3", "space_group": "P2_1/c", "property": "core-level shift in X-ray photoemission", "of": {"line": "O 1s", "reference": "IrO₂, in space group 136"}, "method": {"name": "r²SCAN without spin–orbit coupling, with a core electron taken out of one atom in a supercell of 64 atoms, and the valence electrons relaxed (ΔSCF). Our own script subtracts the reference crystal's result", "program": "VASP 6.6.1, with our DFT code and pydefect 0.10.1 for a charged supercell's images", "known_error": "In our tests on 16 lines of oxides with a gap, 11 shifts were 0.4 to 1.5 eV above the measured ones, by 1.1 on average, and the others, which were Ti's and those of the narrow-gap Bi₂O₂Se, were up to 0.8 below them."}, "notes": ["The hole leaves the supercell charged. The screening part includes a correction of +0.41 eV for its periodic images, with the electrons' permittivity of 4.5 to 6.9 that our DFT code gives in r²SCAN.", "Counted from the valence band's top, as the known error's measurements of such crystals are too, a shift tells as much of that top as of the atom's charge. Counted from the Fermi level, as most spectra are, the line would lie higher by up to that top's real distance from the conduction band. The top is r²SCAN's, whose error differs between kinds of state, so a small shift between two crystals with unlike tops may be the functional's.", "The sites of O are numbered as the structure lists them, and a value without a site is the mean over its atoms.", "A positive shift is a higher binding energy than the reference's. The initial-state part is from the level's depth in the ground state, and the screening part is positive where the hole is screened less well than in the reference. Satellites, vibrations and surfaces are left out.", "The level's depth is from the crystal's own cell, and the screening part from two runs of the supercell with the same settings, with the hole and without. There the hole's atom is a species of its own, and the others may have softer PAW files.", "The reference was calculated at its measured structure.", "The remaining notes are on the crystal's structure and ground state.", "The gap in r²SCAN is typically 20 to 30% too narrow, by our tests."], "values": {"binding_energy_from_the_valence_band_top_eV": 528.09, "binding_energy_shift_eV": -1.91, "initial_state_part_eV": -2.82, "screening_part_eV": 0.91, "binding_energy_from_the_valence_band_top_by_site_eV": {"O1": 528.14, "O2": 528.23, "O3": 528.24, "O4": 527.87, "O5": 527.88, "O6": 528.19}, "binding_energy_shift_by_site_eV": {"O1": -1.86, "O2": -1.77, "O3": -1.76, "O4": -2.13, "O5": -2.12, "O6": -1.81}, "initial_state_part_by_site_eV": {"O1": -2.75, "O2": -2.67, "O3": -2.64, "O4": -3.08, "O5": -3.08, "O6": -2.69}, "screening_part_by_site_eV": {"O1": 0.89, "O2": 0.9, "O3": 0.88, "O4": 0.95, "O5": 0.96, "O6": 0.88}, "counted_from": "the valence band's top", "reference_counted_from": "the Fermi level"}, "structure": {"cell": {"a": 7.192, "b": 7.62, "c": 10.526, "beta": 131.97}, "sites": [["Mo", "4e", 0.0389, 0.0436, 0.2871], ["Mo", "4e", 0.4589, 0.5349, 0.7083], ["O", "4e", 0.0221, 0.239, 0.7294], ["O", "4e", 0.2073, 0.0139, 0.9976], ["O", "4e", 0.2136, 0.0538, 0.5039], ["O", "4e", 0.284, 0.5351, 0.2835], ["O", "4e", 0.2864, 0.5357, 0.7883], ["O", "4e", 0.4894, 0.739, 0.2071]], "relaxed_in": "r²SCAN", "starting_structure": "a calculated one from the Materials Project"}, "ground_state": {"method": "r²SCAN", "program": "our DFT code", "energy_above_hull_meV_per_atom": 0, "magnetic_order": "none"}, "run_times": {"this_property": ["Our DFT code, r²SCAN DFPT permittivity and Born charges with their ground state (32 atoms, 48 k-points, 48-point k-mesh for the density and further k-points of its own for the field's response): 76 s on 16 vCPUs (AMD EPYC).", "pydefect, image-charge correction: 2 s on 4 vCPUs (AMD EPYC).", "Its runs, timed or not, include those on its reference."]}}